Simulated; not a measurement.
{"formula": "Sc3Mn3Ge2Si", "space_group": "P-62m", "property": "relaxed structure and formation energy", "method": {"name": "r²SCAN", "program": "dft", "known_error": "On magnetic metals in our tests, it missed measured formation enthalpies by 0.08 eV per atom and volumes by 2% on average. Its competing phases and elements may have used one too. Put on one zero, their energies agreed within 0.13 meV per atom in nine of ten, but about one magnetic run in fifty ended in another state."}, "notes": ["A learned potential took the relaxation's first steps, and DFT finished it. No distortion of lower symmetry was looked for, except any that an order of spins or orbitals brings, so the crystal may be unstable against one.", "The hull is built from a list of measured and predicted phases of these elements, in the same method. Most of those were relaxed by a learned potential and then loosely by DFT, which in a few left the potential's cell as it was.", "In our tests the cohesive energies of 22 transition metals missed by 0.4 eV per atom on average, and a compound carries its elements' errors in proportion.", "The states at the Fermi level are averaged over about 0.1 eV.", "Our list of phases has no other structure of this formula, so none was compared.", "A non-collinear magnetic order, of which none was calculated, may be lower.", "r²SCAN can give a metal moments that are too large, or that the real one lacks, and can choose the wrong order.", "r²SCAN's large moments on Mn made several metals' volumes over 5% too large in our tests."], "caution": "Some of these results are doubtful; see the notes after them.", "values": {"formation_energy_eV_per_atom": -0.7, "energy_above_hull_meV_per_atom": 0, "cohesive_energy_eV_per_atom": 4.5, "band_gap_eV": 0.0, "states_at_fermi_level_per_eV_per_atom": 0.57, "unenhanced_sommerfeld_coefficient_mJ_per_K2_per_mol_of_atoms": 1.34, "density_g_per_cm3": 5.17, "volume_Å3_per_atom": 16.89, "magnetic_order": "antiferromagnetic", "kind_of_order_is_decided_in_this_method": true, "net_moment_μB_per_formula_unit": 0.0, "dimensions_of_bonding": 3, "is_polar": false, "nearest_neighbours_Å": {"Mn–Si": 2.52, "Mn–Ge": 2.61, "Sc–Si": 2.79}, "neighbours": {"Sc": "1 Si at 2.79 Å, 4 Ge at 2.81 Å, 6 Mn (2 at 3.04 and 4 at 3.12 Å) and 4 Sc at 3.47 Å", "Mn": "2 Si at 2.52 Å, 2 Ge at 2.61 Å, 2 Mn at 2.72 Å and 6 Sc (2 at 3.04 and 4 at 3.12 Å)", "Ge": "3 Mn at 2.61 Å and 6 Sc at 2.81 Å", "Si": "6 Mn at 2.52 Å and 3 Sc at 2.79 Å"}, "shortest_distances_of_other_pairs_Å": {"Ge–Ge": 3.85, "Si–Si": 3.94}, "lowest_mixture_of_other_formulas": [{"formula": "ScMnGe", "space_group": "Pnma", "share_of_atoms": 0.667, "formation_energy_eV_per_atom": -0.687, "structure_is_by_analogy": true}, {"formula": "ScMnSi", "space_group": "Pnma", "share_of_atoms": 0.333, "formation_energy_eV_per_atom": -0.679, "structure_is_by_analogy": true}], "energy_above_that_mixture_meV_per_atom": -15}, "structure": {"cell": {"a": 6.671, "c": 3.944}, "sites": [["Sc", "3f", 0.418, 0, 0], ["Mn", "3g", 0.7644, 0, 0.5], ["Ge", "2d", "1/3", "2/3", 0.5], ["Si", "1a", 0, 0, 0]], "relaxed_in": "r²SCAN", "before_relaxation": {"source": "a guess, made by putting other elements into another crystal's structure, and relaxing or resizing it with learned potentials", "space_group": "P-62m", "cell": {"a": 6.773, "c": 3.885}, "sites": [["Sc", "3f", 0.4114, 0, 0], ["Mn", "3g", 0.7595, 0, 0.5], ["Ge", "2d", "1/3", "2/3", 0.5], ["Si", "1a", 0, 0, 0]]}}, "notes_on_the_results": {"notes": ["The formation energy is relative to hcp Sc (ferromagnetic in r²SCAN, unlike the real metal; the moments lower that metal by about 40 meV per Sc atom), antiferromagnetic δ-Mn (lower in r²SCAN than its usual form), diamond Ge and diamond Si.", "The relaxed crystal is itself among the listed phases, one built by analogy with a form of Ti₃Mn₃Ge₂Si.", "In its magnetic order, a distortion strains the crystal by up to 0.4% and shifts atoms by up to 0.03 Å, which is averaged out in the structure that is given."]}, "run_times": {"relaxation_and_ground_state": ["The learned potential PET-OMat, first guess at the structure, which DFT may not use (9 atoms): 6 s on 4 vCPUs (AMD EPYC).", "r²SCAN single point, 4 runs (9 atoms, spin-polarised): from 14 s (96 k-points) to 44 s (832 k-points) on 4 vCPUs (AMD EPYC), summing to 1.9 min.", "r²SCAN single point, 9 runs (18 atoms, spin-polarised): from 15 s (180 k-points, light settings) to 83 s (324 k-points) on 16 vCPUs (AMD EPYC), summing to 5.0 min.", "r²SCAN relaxation, 3 runs (spin-polarised): from 22 s (9 atoms, 360 k-points, 7 steps) to 91 s (18 atoms, 144 k-points, 6 steps) on 16 vCPUs (AMD EPYC), summing to 2.6 min.", "r²SCAN single point with band energies (18 atoms, 324 k-points, bands at 211 k-points, spin-polarised): 1.9 min on 16 vCPUs (AMD EPYC).", "Together these used 2.7 vCPU-hours."]}}